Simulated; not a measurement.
{"formula": "NaTlRuCl6", "space_group": "C2", "property": "relaxed structure and formation energy", "method": {"name": "r²SCAN+rVV10", "program": "our DFT code"}, "notes": ["A learned potential took the relaxation's first steps, and DFT finished it. No distortion of lower symmetry was looked for, except any that an order of spins or orbitals brings, so the crystal may be unstable against one.", "The values with spin–orbit coupling rest on a further run, with no atom moved and the spins started along c. All the others leave it out. In our tests on six compounds, our DFT code and VASP differed by 0.01 eV per atom on average in the coupling's effect on the formation energy.", "The hull is built from a list of measured and predicted phases of these elements, in the same method. Most of those were relaxed by a learned potential and then loosely by DFT, which in a few left the potential's cell as it was.", "In our tests the cohesive energies of 22 transition metals missed by 0.4 eV per atom on average, and a compound carries its elements' errors in proportion.", "Without spin–orbit coupling, which lowers free atoms of Tl, Pb, Bi and Po, the cohesive energy is too high.", "A label such as Tl1 counts that element's sites, in the structure's order.", "The formation energy is relative to bcc Na, hcp Tl, hcp Ru and Cl₂ molecules.", "Our list of phases has no other structure of this formula, so none was compared.", "Its gap is called direct or indirect in the zone of the magnetic cell, which is twice as large as the crystal's primitive cell and folds its bands.", "Without a U, the gap in r²SCAN+rVV10 of a compound with moments on an open d shell can be several times too narrow.", "The magnetic orders were compared without spin–orbit coupling, which is strong on Ru, and can change which is lowest.", "r²SCAN+rVV10 can choose the wrong magnetic order, or give one to a crystal that really has none."], "caution": "Some of these results are doubtful; see the notes after them.", "values": {"formation_energy_eV_per_atom": -1.178, "energy_above_hull_meV_per_atom": 60, "cohesive_energy_eV_per_atom": 3.18, "band_gap_eV": 0.41, "gap_is_direct": false, "least_direct_gap_eV": 0.43, "density_g_per_cm3": 3.75, "volume_Å3_per_atom": 26.62, "magnetic_order": "antiferromagnetic", "kind_of_order_is_decided_in_this_method": true, "net_moment_μB_per_formula_unit": 0.0, "formation_energy_with_spin_orbit_eV_per_atom": -1.159, "band_gap_with_spin_orbit_eV": 0.36, "dimensions_of_bonding": 3, "is_polar": true, "nearest_neighbours_Å": {"Ru–Cl": 2.31, "Na–Cl": 2.71, "Tl–Cl": 3.08}, "neighbours": {"Na": "7 Cl (6 at 2.71 to 2.93 and 1 at 3.54 Å)", "Tl1 and Tl2": "8 Cl at 3.08 to 3.30 Å", "Ru": "6 Cl at 2.31 to 2.38 Å [RuCl₆ octahedron, angles 87 to 94°]", "Cl1 and Cl2": "1 Ru at 2.36 to 2.38 Å, 1 Na at 2.71 to 2.79 Å and 2 Tl at 3.17 to 3.30 Å", "Cl3, Cl4 and Cl6": "1 Ru at 2.31 to 2.33 Å, 1 Na at 2.72 to 2.82 Å and 1 Tl at 3.08 to 3.28 Å", "Cl5": "1 Ru at 2.34 Å, 2 Na at 2.93 and 3.54 Å and 1 Tl at 3.17 Å"}, "shortest_distances_of_other_pairs_Å": {"Na–Ru": 3.69}, "lowest_mixture_of_other_formulas": [{"formula": "Na2RuCl6", "space_group": "P2_1/c", "share_of_atoms": 0.5, "formation_energy_eV_per_atom": -1.409, "structure_is_from": "Alexandria"}, {"formula": "Tl2RuCl6", "space_group": "Fm-3m", "share_of_atoms": 0.5, "formation_energy_eV_per_atom": -1.068, "structure_is_from": "Alexandria"}], "energy_above_that_mixture_meV_per_atom": 60}, "structure": {"cell": {"a": 14.111, "b": 10.64, "c": 7.061, "beta": 115.31}, "sites": [["Na", "4c", 0.2303, 0, 0.1631], ["Tl", "2a", 0, 0.356, 0], ["Tl", "2b", 0, 0.7334, 0.5], ["Ru", "4c", 0.2402, 0.6348, 0.2906], ["Cl", "4c", 0.1193, 0.5963, 0.938], ["Cl", "4c", 0.1376, 0.5106, 0.409], ["Cl", "4c", 0.1392, 0.8081, 0.2804], ["Cl", "4c", 0.1429, 0.1633, 0.3614], ["Cl", "4c", 0.1603, 0.2636, 0.8244], ["Cl", "4c", 0.1648, 0.9619, 0.7349]], "relaxed_in": "r²SCAN+rVV10", "before_relaxation": {"source": "a calculated one from the Alexandria database", "space_group": "P312", "cell": {"a": 6.886, "c": 6.584}, "sites": [["Na", "1a", 0, 0, 0], ["Tl", "1d", "1/3", "2/3", 0.5], ["Ru", "1e", "2/3", "1/3", 0], ["Cl", "6l", 0.3827, 0.0607, 0.7922]]}}, "notes_on_the_results": {"notes": ["The crystal's relaxation began in space group P312 with 9 atoms in the primitive cell, and didn't keep that symmetry.", "Through its 7 Cl, Na shares a face with 1 Ru, edges with 3 Tl and 2 Ru, and corners with 2 Na and 3 Tl. Through its 8 Cl, Tl1 shares edges with 4 Na, 2 Tl and 2 Ru, and corners with 2 Na and 4 Ru. Through its 8 Cl, Tl2 shares edges with 2 Na, 2 Tl and 2 Ru, and corners with 4 Na and 4 Ru. Through its 6 Cl, Ru shares a face with 1 Na, edges with 2 Na and 2 Tl, and corners with 4 Tl.", "Spin–orbit coupling changes the gap by at most a third, and on average narrows the direct gaps by under a third of the least one, so the bands are taken not to be inverted by it. Its band edges weren't searched for again with spin–orbit coupling, so its gap with that may be too wide."], "on_the_method": {"known_error": "On compounds with a large volume per atom in our tests, it missed measured formation enthalpies by 0.06 eV per atom and volumes by 1.7% on average. Its competing phases and elements may have used any of our builds. Put on one zero, their energies agreed within 0.13 meV per atom in nine of ten, but about one magnetic run in fifty ended in another state."}}, "run_times": {"relaxation_and_ground_state": ["The learned potential PET-MAD, first guess at the structure, which DFT may not use (9 atoms): 12 s on 4 vCPUs (AMD EPYC).", "Our DFT code, r²SCAN+rVV10 single point, 4 runs (9 atoms): from 11 s (4×4×4 k-mesh, light settings) to 41 s (192 k-points, spin-polarised) on 4 vCPUs, summing to 92 s.", "Our DFT code, r²SCAN+rVV10 single point, 5 runs (spin-polarised, light settings): from 8 s (18 atoms, 32 k-points) to 25 s (36 atoms, 16 k-points) on 16 vCPUs, summing to 72 s.", "Our DFT code, r²SCAN+rVV10 relaxation, 9 runs (spin-polarised): from 9 s (9 atoms, 96 k-points, 6 steps) to 6.5 min (36 atoms, 30 k-points, 15 steps) on 16 vCPUs, summing to 14 min.", "Our DFT code, r²SCAN+rVV10 single point (18 atoms, 32 k-points, spin-polarised, light settings): 35 s on 4 vCPUs (Intel Xeon).", "Our DFT code, r²SCAN+rVV10 single point with band energies, 3 runs (36 atoms, spin-polarised): from 27 s (16 k-points, bands at 11 k-points) to 3.9 min (48 k-points, bands at 63 k-points) on 16 vCPUs, summing to 7.7 min.", "Our DFT code, r²SCAN+rVV10+SOC single point with band energies (36 atoms, 16 k-points, bands at 11 k-points): 2.9 min on 16 vCPUs (Intel Xeon).", "Together these used 7.1 vCPU-hours."]}}